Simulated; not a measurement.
{"material": "amorphous SiO₂/largely crystalline HfO₂ with an oxide layer of 75% Y and 25% Ta", "family": "dipole layers between amorphous silica and largely crystalline hafnia", "design": {"dopant": "Y", "codopant": "Ta", "share": 25}, "added_cations_1e14_per_cm2": {"Ta": 1.81, "Y": 5.44}, "method": "Learned potentials made this structure. NEP89 quenched the two films, and PET-MAD relaxed them, and then, with every mass set to 25 u, melted the middle of the stack at 5000 K, held it at 3200 K for 4.5 ps, cooled it to 1400 K in 9 ps and then to 100 K, and relaxed it. r²SCAN at 500 eV (PAW, Γ point, dipole correction) then relaxed it for up to 12 steps, towards 0.12 eV/Å. Atoms tagged 0 stayed where the potentials put them, and those tagged 2 moved as one body. The undoped stacks' and crystalline oxides' values were calculated beforehand in the DFT code, with the same PAW files. A threshold shift is the vacuum step of a blank, which is the same stack with a layer of HfO₂, less this stack's.", "check_against_measurements": "This method missed its check: for six elements, differences between mean shifts were 0.32 V off, where 0.25 was allowed and predicting no change gives 0.44. That supports a large change's direction, and not its size. The other quantities are unchecked. Measured with Y alone, in other stacks: −0.14 V for 0.1 nm of its oxide, and −0.22 V for 0.7 nm (Zheng et al., IEEE Transactions on Electron Devices, 2022).", "limits": "There is no silicon channel, gate metal or fixed charge, and the layer was put at the interface by hand. The potentials have no explicit long-range electrostatics. PET-MAD's energies favour large dipoles more than r²SCAN's do, so it probably exaggerates differences between layers. The slab's free faces can set its gap. The melt's height is fixed by an assumed volume for each oxide, which the added thickness mostly repeats.", "note": "This is one small glass. Its step scatters from glass to glass by 0.6 to 1.2 V, depending on the layer, so only the mean of many is a prediction. A state's shares are as the DFT code divides it among the atoms, and another division would give other shares.", "zero_of_the_shifts": "The blank only adds HfO₂ to HfO₂, which should shift nothing, yet its vacuum step lies 0.26 ± 0.05 V from that of the stack with no layer, for an unknown cause. So the zero of these shifts is unsure by about that much, and those from the blank were mostly more negative than the measured ones. This layer's mean shift is negative from the blank and positive from the stack with no layer, so the calculation doesn't show which way it moves a threshold.", "threshold_shift_of_all_cells_V": {"mean": -0.205, "standard_error": 0.072, "cells": 128, "mean_from_the_stack_with_no_layer": 0.06}, "r2SCAN": {"vacuum_step_hafnia_less_silica_eV": -1.889, "slab_gap_eV": 3.922, "highest_filled_state_shares": {"O": 0.94, "Si": 0.01, "Hf": 0.04, "Y": 0.01, "Ta": 0.0}, "lowest_empty_state_shares": {"O": 0.4, "Si": 0.0, "Hf": 0.6, "Y": 0.0, "Ta": 0.0}, "threshold_shift_V": -0.11, "largest_force_left_eV_per_angstrom": 0.238, "dopants": {"Ta": {"effective_coordination_number": 4.17, "oxygen_bond_angstrom": 1.886, "share_of_its_oxygens_on_Si": 0.33, "share_of_its_oxygens_on_Hf": 0.67}, "Y": {"effective_coordination_number": 5.46, "oxygen_bond_angstrom": 2.293, "share_of_its_oxygens_on_Si": 0.46, "share_of_its_oxygens_on_Hf": 0.62}}, "Si_O_Si_bridges": 39, "oxygens_on_one_Si": 18, "O_O_bonds": 0}, "HSE06_on_that_structure": {"vacuum_step_hafnia_less_silica_eV": -2.007, "slab_gap_eV": 5.016}, "structure_from_the_learned_potentials": {"cell_angstrom": [10.5, 10.5, 29.0], "elements": "O O O O Si O O Si O O O Si O O Si O O Si O O O O O O O O O O Si O Si O Si O O Si O Si O O O O Si O Si O O Si O O Si Si Si O O Si O O O O O Si Si O Si Si O Si Si Si O O O O O O O O O O O Hf Hf O Hf Hf O O O O O O O O O O O O O Hf O Hf O Hf O O O Hf O O O O Hf O O O O O Hf O Hf O Hf Hf Hf Hf Hf Hf Hf Hf O O O Hf Hf O O Hf O O O Hf O Hf O Y O O O O O O O Y Y O O O Ta O Ta Y Y O O Y", "tags": "1011110101001111001100110100100110001000100101010101011100000001010010011121111122212121112221212222221212111222111122121121111121221222222211121111111111111111111111", "positions_angstrom": [[1.218, 1.691, 9.888], [8.316, 8.392, 5.237], [6.717, 4.029, 16.242], [3.862, 1.556, 9.843], [2.58, 1.79, 10.831], [6.651, 3.746, 10.596], [6.318, 6.711, 5.058], [6.461, 5.221, 17.317], [1.421, 1.264, 5.312], [4.83, 5.22, 17.576], [6.534, 1.057, 5.737], [5.37, 5.598, 5.75], [3.011, 7.398, 8.733], [4.514, 5.243, 9.456], [6.805, 9.22, 13.384], [2.561, 0.728, 12.06], [9.181, 1.003, 5.379], [1.27, 0.757, 8.609], [10.346, 0.408, 14.163], [5.934, 1.714, 14.73], [0.269, 9.429, 5.513], [5.67, 9.144, 5.545], [9.755, 8.623, 13.028], [7.811, 9.703, 14.594], [2.613, 5.385, 7.353], [6.252, 6.334, 11.249], [7.86, 4.992, 7.915], [8.038, 2.604, 7.095], [5.483, 4.969, 10.791], [3.978, 0.631, 5.513], [2.709, 4.539, 5.969], [9.214, 6.041, 9.976], [7.528, 10.469, 10.594], [3.137, 3.019, 6.266], [5.168, 0.045, 7.811], [8.206, 8.943, 8.137], [1.441, 9.692, 9.242], [0.126, 0.5, 5.896], [1.202, 4.577, 5.377], [2.591, 0.856, 7.682], [2.507, 3.302, 11.324], [9.595, 8.329, 7.559], [6.825, 8.054, 5.82], [3.98, 9.432, 9.877], [2.78, 1.459, 6.182], [6.062, 0.336, 10.157], [8.992, 4.563, 5.575], [9.454, 9.538, 14.363], [10.44, 6.802, 5.585], [4.488, 4.84, 12.153], [10.389, 5.257, 6.058], [2.601, 8.6, 9.742], [3.793, 6.082, 8.194], [2.202, 8.072, 11.21], [9.149, 3.443, 9.339], [9.424, 3.984, 13.259], [3.939, 5.173, 5.081], [8.042, 10.459, 7.572], [7.034, 8.044, 7.449], [0.086, 0.824, 7.508], [4.993, 6.322, 7.151], [9.786, 8.22, 5.943], [7.77, 4.099, 6.565], [8.176, 9.186, 9.75], [9.235, 4.966, 8.784], [4.701, 0.253, 9.347], [6.305, 4.276, 5.907], [5.329, 0.082, 6.188], [8.179, 3.026, 10.557], [7.97, 1.132, 6.46], [10.423, 5.112, 7.692], [8.271, 1.388, 10.554], [4.796, 8.508, 18.381], [1.989, 4.0, 19.673], [5.812, 7.151, 23.887], [9.967, 5.614, 18.289], [4.956, 1.999, 18.086], [10.215, 1.775, 18.219], [4.747, 0.156, 20.189], [2.505, 1.744, 18.885], [8.574, 1.9, 22.125], [1.854, 8.896, 23.514], [4.441, 0.148, 22.414], [0.53, 3.746, 13.64], [9.688, 3.65, 22.414], [3.597, 3.48, 18.532], [5.852, 5.394, 21.931], [2.388, 9.123, 14.29], [7.058, 6.716, 16.965], [7.371, 0.141, 20.002], [8.254, 7.146, 23.94], [3.002, 0.147, 23.938], [3.325, 5.398, 22.126], [7.143, 7.357, 19.971], [0.561, 7.149, 23.886], [2.225, 7.205, 16.593], [5.812, 3.647, 23.889], [0.604, 8.896, 21.929], [3.002, 3.647, 23.942], [1.854, 5.397, 23.514], [8.253, 0.147, 23.938], [7.106, 8.896, 23.515], [7.266, 9.148, 17.928], [1.854, 1.895, 23.514], [2.824, 2.538, 14.323], [0.602, 5.398, 21.927], [10.279, 0.2, 20.229], [0.67, 8.763, 19.75], [1.904, 7.153, 19.811], [3.325, 1.899, 22.125], [8.576, 8.897, 22.125], [8.574, 5.398, 22.124], [8.464, 7.126, 18.586], [4.706, 10.019, 16.207], [5.217, 9.447, 13.452], [9.625, 8.857, 18.453], [8.253, 3.649, 23.941], [5.852, 1.889, 21.932], [2.577, 3.993, 13.128], [0.602, 1.888, 21.93], [1.512, 9.11, 16.11], [7.729, 2.296, 18.912], [7.105, 1.896, 23.516], [6.178, 9.046, 19.803], [5.791, 8.466, 16.672], [0.778, 5.58, 19.858], [0.82, 2.049, 19.845], [9.07, 3.688, 18.249], [4.439, 3.648, 22.418], [6.003, 1.882, 19.821], [3.002, 7.147, 23.939], [5.853, 8.895, 21.931], [1.773, 9.422, 18.208], [9.691, 0.148, 22.412], [7.105, 5.397, 23.516], [3.325, 8.897, 22.124], [0.562, 3.649, 23.883], [4.44, 7.149, 22.415], [5.812, 0.148, 23.887], [0.561, 0.148, 23.886], [9.99, 3.642, 20.198], [8.683, 0.307, 18.448], [7.447, 4.95, 18.575], [9.69, 7.148, 22.412], [2.125, 0.564, 16.128], [4.841, 6.954, 13.089], [4.873, 7.015, 15.49], [10.107, 8.873, 15.705], [8.059, 1.001, 16.623], [7.502, 9.832, 12.063], [9.841, 7.153, 20.314], [8.996, 5.503, 13.361], [4.738, 3.477, 20.23], [0.642, 2.157, 15.369], [1.268, 9.517, 12.508], [2.612, 4.282, 16.848], [8.569, 2.832, 14.1], [6.906, 7.602, 13.38], [7.424, 2.39, 15.523], [9.479, 3.363, 16.382], [3.37, 5.88, 16.128], [3.909, 0.541, 14.425], [8.443, 6.881, 11.834], [9.091, 3.478, 11.784], [3.056, 5.652, 14.271], [3.637, 0.089, 18.071]]}, "structure_after_r2SCAN": {"cell_angstrom": [10.5, 10.5, 29.0], "elements": "O O O O Si O O Si O O O Si O O Si O O Si O O O O O O O O O O Si O Si O Si O O Si O Si O O O O Si O Si O O Si O O Si Si Si O O Si O O O O O Si Si O Si Si O Si Si Si O O O O O O O O O O O Hf Hf O Hf Hf O O O O O O O O O O O O O Hf O Hf O Hf O O O Hf O O O O Hf O O O O O Hf O Hf O Hf Hf Hf Hf Hf Hf Hf Hf O O O Hf Hf O O Hf O O O Hf O Hf O Y O O O O O O O Y Y O O O Ta O Ta Y Y O O Y", "tags": "1011110101001111001100110100100110001000100101010101011100000001010010011121111122212121112221212222221212111222111122121121111121221222222211121111111111111111111111", "positions_angstrom": [[1.302, 1.701, 9.888], [8.316, 8.392, 5.237], [6.994, 4.454, 15.898], [3.98, 1.547, 9.851], [2.68, 1.86, 10.8], [6.693, 3.816, 10.524], [6.318, 6.711, 5.058], [6.83, 5.651, 16.998], [1.421, 1.264, 5.312], [5.212, 5.677, 17.339], [6.534, 1.057, 5.737], [5.37, 5.598, 5.75], [2.97, 7.385, 8.713], [4.531, 5.274, 9.436], [6.986, 9.438, 13.244], [2.614, 0.829, 12.062], [9.181, 1.003, 5.379], [1.27, 0.757, 8.609], [10.578, 0.182, 14.545], [6.214, 2.012, 14.462], [0.269, 9.429, 5.513], [5.67, 9.144, 5.545], [9.839, 8.64, 13.056], [7.885, 9.622, 14.666], [2.613, 5.385, 7.353], [6.356, 6.432, 11.093], [7.86, 4.992, 7.915], [8.038, 2.604, 7.095], [5.571, 5.06, 10.71], [3.978, 0.631, 5.513], [2.709, 4.539, 5.969], [9.267, 6.068, 9.929], [7.545, 10.495, 10.547], [3.137, 3.019, 6.266], [5.168, 0.045, 7.811], [8.206, 8.943, 8.137], [1.345, 9.684, 9.21], [0.126, 0.5, 5.896], [1.202, 4.577, 5.377], [2.591, 0.856, 7.682], [2.684, 3.38, 11.254], [9.595, 8.329, 7.559], [6.825, 8.054, 5.82], [3.837, 9.44, 9.836], [2.78, 1.459, 6.182], [5.994, -0.025, 10.283], [8.992, 4.563, 5.575], [9.566, 9.35, 14.507], [10.44, 6.802, 5.585], [4.622, 4.983, 12.086], [10.389, 5.257, 6.058], [2.49, 8.578, 9.695], [3.793, 6.082, 8.194], [2.085, 8.066, 11.168], [9.228, 3.469, 9.343], [9.6, 3.958, 13.077], [3.939, 5.173, 5.081], [8.042, 10.459, 7.572], [7.034, 8.044, 7.449], [0.086, 0.824, 7.508], [4.993, 6.322, 7.151], [9.786, 8.22, 5.943], [7.77, 4.099, 6.565], [8.216, 9.179, 9.767], [9.235, 4.966, 8.784], [4.707, 0.181, 9.357], [6.305, 4.276, 5.907], [5.329, 0.082, 6.188], [8.16, 3.026, 10.458], [7.97, 1.132, 6.46], [10.423, 5.112, 7.692], [8.074, 1.436, 10.161], [5.27, 8.957, 18.094], [2.438, 4.435, 19.415], [6.31, 7.619, 23.606], [10.394, 6.088, 18.028], [5.434, 2.441, 17.782], [10.702, 2.193, 17.873], [5.203, 0.599, 19.911], [2.97, 2.167, 18.621], [9.072, 2.367, 21.844], [2.352, 9.364, 23.232], [4.938, 0.615, 22.133], [0.718, 3.861, 13.388], [10.186, 4.117, 22.133], [4.057, 3.91, 18.272], [6.35, 5.862, 21.65], [2.559, 9.285, 14.195], [7.451, 7.132, 16.637], [7.801, 0.564, 19.751], [8.751, 7.613, 23.658], [3.5, 0.615, 23.657], [3.823, 5.866, 21.845], [7.673, 7.795, 19.61], [1.059, 7.617, 23.604], [2.501, 7.605, 16.444], [6.31, 4.115, 23.608], [1.102, 9.363, 21.647], [3.5, 4.115, 23.66], [2.351, 5.865, 23.232], [8.751, 0.614, 23.656], [7.604, 9.364, 23.234], [7.739, 9.56, 17.642], [2.352, 2.363, 23.232], [3.088, 2.833, 14.197], [1.1, 5.866, 21.646], [10.715, 0.685, 19.971], [1.136, 9.205, 19.525], [2.372, 7.598, 19.561], [3.823, 2.366, 21.844], [9.074, 9.364, 21.843], [9.071, 5.866, 21.842], [8.949, 7.649, 18.164], [5.1, 10.434, 15.93], [5.409, 9.688, 13.271], [10.13, 9.386, 18.183], [8.751, 4.116, 23.66], [6.35, 2.357, 21.65], [2.768, 4.24, 13.0], [1.1, 2.356, 21.648], [1.602, 9.431, 15.971], [8.217, 2.727, 18.72], [7.603, 2.363, 23.234], [6.643, 9.448, 19.497], [6.247, 8.907, 16.328], [1.235, 6.039, 19.571], [1.277, 2.514, 19.541], [9.469, 4.186, 18.026], [4.937, 4.116, 22.136], [6.441, 2.309, 19.543], [3.5, 7.614, 23.658], [6.351, 9.363, 21.65], [2.213, 9.82, 17.967], [10.188, 0.616, 22.131], [7.603, 5.865, 23.234], [3.823, 9.365, 21.843], [1.06, 4.117, 23.602], [4.938, 7.617, 22.134], [6.31, 0.616, 23.606], [1.059, 0.615, 23.604], [10.457, 4.101, 19.923], [9.121, 0.762, 18.246], [7.811, 5.336, 18.242], [10.188, 7.616, 22.131], [2.396, 0.846, 15.891], [4.994, 7.175, 12.9], [5.176, 7.424, 15.256], [10.192, 8.542, 15.756], [8.348, 1.375, 16.451], [7.814, 10.251, 12.117], [10.322, 7.639, 20.02], [9.072, 5.445, 13.126], [5.202, 3.914, 19.957], [0.757, 2.398, 15.329], [1.336, 9.578, 12.496], [2.992, 4.701, 16.663], [9.026, 2.802, 14.126], [7.058, 7.84, 13.064], [7.601, 2.701, 15.367], [9.851, 3.881, 16.18], [3.678, 6.318, 15.939], [4.029, 0.774, 14.201], [8.577, 6.945, 11.728], [9.048, 3.213, 11.772], [3.287, 5.975, 14.11], [4.056, 0.47, 17.772]]}, "run_times": ["melt and quench of 2 cells with the learned potential PET-MAD, 64 runs (166 atoms): 3,038 to 5,411 s each on 4 vCPUs (AMD EPYC).", "r²SCAN relaxation, 128 runs (166 atoms): 117 to 782 s each on 16 vCPUs (AMD EPYC, Intel Xeon).", "HSE06 single point, 4 runs (166 atoms): 373 to 841 s each on 16 vCPUs (AMD EPYC, Intel Xeon)."]}